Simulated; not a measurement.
{"series": "Interstitial Na at the dislocations of 4H-SiC", "what_changes": "the dislocation", "about": "These values are gathered from the members' own records, and the series may have further members that aren't given here. A pair of members is compared in the methods that have both. The methods disagree on it if two put it in opposite orders, each by more than any stated margin, and it's otherwise too close to tell if one is within that margin. Signs are counted likewise. A percentage is null where the mean size is within the margin. Agreement between methods doesn't show that they're right.", "quantities": [{"quantity": "the binding energy at the best place found, with the Fermi level at mid-gap unless a note says otherwise, in eV (positive for attraction)", "methods_and_checks": ["Plane-wave PAW DFT, on periodic arrays of dislocations 1 to 4 nm apart. r²SCAN relaxed the structures, and the other methods are single points. This kind of calculation missed its small check against measurements. In Si, r²SCAN binds neutral O 44% and neutral B 90% more strongly than measured, and neutral Au 53% more weakly, though measurements average over sites. A weaker check of sites, mostly against images of nitride alloys, passed with 9 of 10: in eight cases in GaN, AlN and diamond (four from one experiment) r²SCAN puts the solute on the observed side of the core, as its size alone would, and in GaN it picks the dislocation that gathers more Al, but not the one that gathers more Mg. Binding energies in other hosts, and the charge levels, are unchecked."], "members": [{"member": "basal 30° Shockley partial (C core)", "note": "Its charge is +1 at the core and +1 in the perfect crystal.", "r²SCAN": 3.17, "HSE06": 3.17, "dielectric-dependent r²SCAN hybrid": 3.16}, {"member": "basal 30° Shockley partial (Si core)", "note": "Its charge is +1 at the core and +1 in the perfect crystal.", "r²SCAN": 2.63, "HSE06": 2.61, "dielectric-dependent r²SCAN hybrid": 2.63}, {"member": "basal 90° Shockley partial (C core; double period)", "note": "Its charge is +1 at the core and +1 in the perfect crystal.", "r²SCAN": 2.03, "HSE06": 2.01, "dielectric-dependent r²SCAN hybrid": 2.02}, {"member": "basal 90° Shockley partial (C core; single period)", "note": "Its charge is +1 at the core and +1 in the perfect crystal. Its record lists doubts.", "r²SCAN": 2.13, "HSE06": 2.11, "dielectric-dependent r²SCAN hybrid": 2.13}, {"member": "basal 90° Shockley partial (Si core; double period)", "note": "Its charge is +1 at the core and +1 in the perfect crystal.", "r²SCAN": 1.92, "HSE06": 1.88, "dielectric-dependent r²SCAN hybrid": 1.92}, {"member": "basal 90° Shockley partial (Si core; single period)", "note": "Its charge is +1 at the core and +1 in the perfect crystal. Its record lists doubts.", "r²SCAN": 1.93, "HSE06": 1.89, "dielectric-dependent r²SCAN hybrid": 1.93}, {"member": "Frank partial of vacancy type (C core)", "note": "Its charge is 0 at the core and +1 in the perfect crystal. Its record lists doubts.", "r²SCAN": 4.02, "HSE06": 3.9, "dielectric-dependent r²SCAN hybrid": 3.94}, {"member": "Frank partial of vacancy type (Si core)", "note": "Its charge is +1 at the core and +1 in the perfect crystal.", "r²SCAN": 3.73, "HSE06": 3.69, "dielectric-dependent r²SCAN hybrid": 3.73}, {"member": "threading edge (a-type) dislocation", "note": "Its charge is −1 at the core and +1 in the perfect crystal. In r²SCAN the clean cell would itself take up charge at that Fermi level, so the neutral line isn't the true reference there. Its record lists other doubts.", "r²SCAN": 6.05, "HSE06": 5.74, "dielectric-dependent r²SCAN hybrid": 5.96}], "agreement": {"margin": 0.03, "all methods": {"on_each_member's_sign": {"agree": 9, "disagree": 0}, "on_each_pair's_order": {"agree": 35, "disagree": 0, "too_close_to_tell": 1}}, "HSE06 against r²SCAN": {"on_each_member's_sign": {"agree": 9, "disagree": 0}, "on_each_pair's_order": {"agree": 35, "disagree": 0, "too_close_to_tell": 1}, "mean_difference": -0.0678, "mean_absolute_difference_as_percent_of_the_mean_size": 2.2, "mean_absolute_difference_in_changes_between_members_as_percent_of_their_mean_size": 5.9}, "dielectric-dependent r²SCAN hybrid against r²SCAN": {"on_each_member's_sign": {"agree": 9, "disagree": 0}, "on_each_pair's_order": {"agree": 35, "disagree": 0, "too_close_to_tell": 1}, "mean_difference": -0.0211, "mean_absolute_difference_as_percent_of_the_mean_size": 0.7, "mean_absolute_difference_in_changes_between_members_as_percent_of_their_mean_size": 2.3}}}]}